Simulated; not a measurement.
{"formula": "K2CuNbS4", "space_group": "Fddd", "property": "the gap in a hybrid whose share of exact exchange follows the crystal's screening", "method": {"name": "a dielectric-dependent hybrid, starting from the crystal as relaxed in r²SCAN+rVV10", "program": "dft", "run_in": "DD-r²SCANH with spin–orbit coupling", "in_general": "DD-r²SCANH is r²SCAN with a share 1/ε∞ of exact exchange at every range. Elements beyond Ni bring spin–orbit coupling, except beside some lanthanides. Zero-point motion, narrowing wide gaps by up to 1 eV, is omitted. Allowing for both, over 39 solids (Riemelmoser et al., 2026, Nat. Commun. 17, 8323) its mean error was 0.1 eV for gaps under 4.5 eV and 0.4 above. HSE06 rivals it only below 2 eV. The DFT code gives the permittivity and the levels, and our own scripts find the band edges among them.", "caveats": ["This hybrid has no fitted number, but its authors chose r²SCAN as its base by agreement with measured band gaps, and this crystal may have been among those compared."]}, "structure": {"origin_choice": 2, "cell": {"a": 5.525, "b": 12.969, "c": 22.868}, "sites": [["K", "16g", 0.125, 0.125, 0.446], ["Cu", "8a", 0.125, 0.125, 0.125], ["Nb", "8b", 0.125, 0.125, 0.625], ["S", "32h", 0.1196, 0.2732, 0.9313]], "relaxed_in": "r²SCAN+rVV10", "starting_structure": "a measured one from the Crystallography Open Database"}, "values": {"band_gap_by_DD-r²SCANH_in_eV": 3.73, "excess_of_the_least_direct_gap_over_the_band_gap_by_DD-r²SCANH_in_eV": 0.2, "electronic_permittivity_by_r²SCAN": 4.42}, "notes_on_the_results": {"notes": ["The DFT code calculated the crystal as relaxed in r²SCAN+rVV10, with no atom moved, in the dielectric-dependent hybrid DD-r²SCANH, which here is r²SCAN with 22.6% exact exchange at every range.", "That share is the inverse of the electronic permittivity, which by perturbation theory in r²SCAN is 4.42, the mean of the principal values 3.73, 4.03 and 5.48.", "Band gap in DD-r²SCANH, with spin–orbit coupling: 3.73 eV, indirect, from a point near k = (0.48, 0.02, 0.19) to a point near k = (0, 0, 0.72). The least direct gap is 3.93 eV, at a point near k = (0.47, 0, 0). Without the coupling the band gap is the same. The change that the coupling makes was found on a coarser k-mesh. Here k is in the reciprocal axes of the conventional cell."]}, "run_times": {"this_calculation": ["r²SCAN DFPT permittivity and Born charges with their ground state (16 atoms, 48 k-points, further k-points of its own for the field's response): 16 s on 16 vCPUs (Intel Xeon).", "r²SCAN-based global hybrid single point with band energies, 2 runs (16 atoms): 86 s (15 k-points, bands at 6 k-points) and 3.6 min (30 k-points, bands at 5 k-points) on 16 vCPUs (Intel Xeon).", "r²SCAN+SOC single point with band energies (16 atoms, 20 k-points, with a search for the band edges over many further k-points): 23 s on 16 vCPUs (Intel Xeon).", "r²SCAN-based global hybrid+SOC single point with band energies (16 atoms, 15 k-points, bands at 4 k-points): 7.3 min on 32 vCPUs (Intel Xeon).", "Together these used 5.4 vCPU-hours."]}}